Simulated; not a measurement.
{"formula": "HfZr3Bi2P2", "space_group": "P3m1", "property": "electric field gradients and quadrupole couplings", "method": {"name": "r²SCAN", "program": "dft", "known_error": "In our tests on 74 crystals, 83 quadrupole couplings of various elements lay typically 10% from the measured ones, and within 25% four times in five, though small ones can be far off."}, "notes": ["The gradients are for atoms at rest. Vzz is the tensor's principal value of largest size. A coupling is the size of eQVzz/h, for the isotope's tabulated quadrupole moment Q (Stone, IAEA, INDC(NDS)-0833, 2021, and for Bi arXiv:2503.19488). A site's number counts its element's sites in the structure's order. The gradients are calculated with harder PAW data than usual, which can change the gradients at elements other than Bi by about a tenth.", "Spin–orbit coupling is left out, which can move the gradients at and beside Hf and Bi. In our tests it moved some heavy elements' by next to nothing, and Bi's in Bi₂Se₃ by over half."], "values": {"sites": {"Hf": {"Vzz_1e21_V_per_m2": -4.22, "asymmetry": 0.0, "isotope": "177Hf", "quadrupole_coupling_size_MHz": 344, "highest_NQR_line_MHz": 73.6}, "Zr1": {"Vzz_1e21_V_per_m2": -1.14, "asymmetry": 0.0, "isotope": "91Zr", "quadrupole_coupling_size_MHz": 4.85, "highest_NQR_line_MHz": 1.46}, "Zr2": {"Vzz_1e21_V_per_m2": -1.31, "asymmetry": 0.0, "isotope": "91Zr", "quadrupole_coupling_size_MHz": 5.57, "highest_NQR_line_MHz": 1.67}, "Zr3": {"Vzz_1e21_V_per_m2": -1.51, "asymmetry": 0.0, "isotope": "91Zr", "quadrupole_coupling_size_MHz": 6.41, "highest_NQR_line_MHz": 1.92}, "Bi1": {"Vzz_1e21_V_per_m2": -16.4, "asymmetry": 0.0, "Vzz_axis": "along c", "isotope": "209Bi", "quadrupole_coupling_size_MHz": 167, "highest_NQR_line_MHz": 27.8}, "Bi2": {"Vzz_1e21_V_per_m2": -14.1, "asymmetry": 0.0, "Vzz_axis": "along c", "isotope": "209Bi", "quadrupole_coupling_size_MHz": 144, "highest_NQR_line_MHz": 24.0}, "P1": {"Vzz_1e21_V_per_m2": 0.34, "asymmetry": 0.0}, "P2": {"Vzz_1e21_V_per_m2": 0.1, "asymmetry": 0.0}}}, "structure": {"cell": {"a": 3.86, "c": 13.527}, "sites": [["Hf", "1a", 0, 0, 0], ["Zr", "1a", 0, 0, 0.3017], ["Zr", "1b", "1/3", "2/3", 0.4999], ["Zr", "1b", "1/3", "2/3", 0.8043], ["Bi", "1a", 0, 0, 0.6523], ["Bi", "1b", "1/3", "2/3", 0.1495], ["P", "1c", "2/3", "1/3", 0.4008], ["P", "1c", "2/3", "1/3", 0.9045]], "relaxed_in": "r²SCAN", "starting_structure": "a calculated one from the Open Quantum Materials Database"}, "ground_state": {"method": "r²SCAN", "program": "dft", "energy_above_hull_meV_per_atom": 0, "magnetic_order": "none"}, "notes_on_the_results": {"notes": ["By Löwdin's projections, Bi1's p orbital along the axis of Vzz holds 1.28 electrons, and the two across it 1.20 each on average; Bi2's p orbital along the axis of Vzz holds 1.28 electrons, and the two across it 1.20 each on average. These counts move charge from anions to cations, so they compare only between sites with like neighbours, and to about 0.03 electron. In our tests an imbalance of under 0.2 electron followed the gradient poorly.", "At Hf, Zr1, Zr2, Zr3, P1 and P2, a coarser mesh of k-points may change the gradient by up to a quarter, or by 0.04 × 10²¹ V/m² where it is small."]}, "run_times": {"this_property": ["r²SCAN single point with electric field gradients, 2 runs (8 atoms, 800 eV cutoff): 32 s (1,445 k-points) and 62 s (2,592 k-points) on 16 vCPUs (AMD EPYC).", "r²SCAN single point (8 atoms, 676 k-points): 47 s on 4 vCPUs (AMD EPYC).", "Together these used 28 vCPU-minutes."]}}